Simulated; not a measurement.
{"formula": "Co21Ge2B6", "space_group": "Fm-3m", "property": "phonon spectrum", "method": {"name": "harmonic phonons by finite displacements in r²SCAN", "program": "The DFT code for the forces and phonopy 4.13 for the interpolation, with our own scripts for the force constants and sums", "known_error": "In our tests on crystals that r²SCAN makes magnetic metals, the highest optical frequency at Γ, without any longitudinal shift, was typically 4% from the measured one and at worst 19% (12 crystals), but it gave a stable ferromagnet (hcp Co) a large imaginary mode in two programs."}, "notes": ["The force constants are from frozen waves at 3 distinct wavevectors, on a superlattice that is at least 14 Å across.", "The electrons are smeared by 0.15 eV, which weakens any anomaly that comes from the Fermi surface.", "The sums over the modes are given whether or not the crystal survives to each temperature, and leave out anharmonicity, thermal expansion, the electrons' part and the spins' part.", "The k-points can move a metal's low modes far: in our tests a denser mesh raised one by half in one metal, and made a large imaginary one real in another.", "An instability that the Fermi surface causes between the calculated wavevectors could be missed, as could a weak one to a uniform strain.", "The Debye temperature is that of a Debye spectrum with the same mean frequency, and can lie far from the usual one, which rests on the sound waves.", "The dispersion's lines are in the reciprocal axes of the conventional cell, and run from Γ up to the wave that doubles the primitive cell. A point with * is interpolated, which is least sure for the lowest branches, and can make a real mode imaginary.", "The remaining notes are on the crystal's structure and ground state.", "r²SCAN puts the magnetic metals Cr, Fe and Co too low in energy beside many of their compounds, so one that has been made can seem unstable, most of all where that element is among its competing phases.", "r²SCAN can give a metal moments that are too large, or that the real one lacks, and can choose the wrong order."], "values": {"has_imaginary_modes": false, "highest_frequency_cm-1": 581, "optical_frequencies_at_gamma_cm-1": [97, 97, 97, 104, 104, 104, 129, 129, 129, 135, 135, 146, 146, 146, 175, 175, 175, 180, 180, 190, 190, 190, 193, 193, 193, 199, 199, 199, 205, 218, 218, 218, 219, 219, 219, 228, 240, 241, 241, 243, 246, 246, 246, 249, 249, 249, 260, 260, 266, 266, 266, 274, 274, 274, 276, 276, 276, 285, 285, 285, 291, 303, 303, 303, 313, 313, 477, 477, 477, 488, 488, 501, 555, 555, 555, 568, 568, 568, 571, 571, 571, 581, 581, 581], "frequencies_at_zone_boundary_cm-1": {"L": [73, 73, 74, 84, 84, 92, 92, 121, 131, 131, 137, 147, 147, 151, 154, 154, 158, 158, 166, 172, 172, 178, 178, 183, 183, 204, 204, 205, 206, 206, 210, 210, 212, 215, 215, 220, 220, 224, 225, 225, 231, 231, 232, 233, 233, 235, 242, 251, 251, 252, 252, 266, 266, 267, 270, 270, 270, 280, 283, 283, 284, 284, 286, 286, 301, 306, 306, 308, 308, 487, 487, 487, 488, 488, 498, 551, 558, 561, 561, 562, 562, 570, 573, 573, 577, 577, 579], "X": [75, 87, 87, 88, 88, 105, 117, 117, 128, 132, 132, 146, 146, 151, 151, 153, 158, 158, 158, 166, 182, 182, 182, 195, 198, 198, 198, 198, 204, 207, 207, 212, 214, 219, 219, 224, 224, 225, 227, 227, 228, 228, 230, 230, 230, 234, 241, 249, 252, 252, 256, 256, 256, 257, 257, 260, 272, 279, 280, 280, 288, 288, 293, 295, 296, 300, 300, 301, 324, 482, 489, 489, 489, 493, 498, 553, 555, 558, 558, 567, 567, 570, 570, 571, 575, 579, 579]}, "dispersion_cm-1": {"(ζ, 0, 0)": {"ζ = 0": [0, 0, 0, 97, 97, 97, 104, 104, 104, 129, 129, 129, 135, 135, 146, 146, 146, 175, 175, 175, 180, 180, 190, 190, 190, 193, 193, 193, 199, 199, 199, 205, 218, 218, 218, 219, 219, 219, 228, 240, 241, 241, 243, 246, 246, 246, 249, 249, 249, 260, 260, 266, 266, 266, 274, 274, 274, 276, 276, 276, 285, 285, 285, 291, 303, 303, 303, 313, 313, 477, 477, 477, 488, 488, 501, 555, 555, 555, 568, 568, 568, 571, 571, 571, 581, 581, 581], "ζ = 1/2*": [54, 54, 86, 90, 90, 95, 109, 109, 114, 120, 136, 136, 145, 147, 150, 150, 151, 161, 163, 163, 182, 182, 182, 188, 192, 196, 196, 197, 206, 210, 210, 211, 213, 213, 217, 220, 224, 224, 228, 229, 229, 235, 236, 240, 240, 244, 248, 248, 248, 253, 261, 261, 264, 265, 268, 268, 271, 278, 281, 281, 283, 283, 288, 294, 301, 302, 302, 303, 319, 480, 483, 483, 489, 490, 500, 555, 557, 557, 560, 566, 566, 571, 571, 571, 578, 580, 580], "ζ = 1": [75, 87, 87, 88, 88, 105, 117, 117, 128, 132, 132, 146, 146, 151, 151, 153, 158, 158, 158, 166, 182, 182, 182, 195, 198, 198, 198, 198, 204, 207, 207, 212, 214, 219, 219, 224, 224, 225, 227, 227, 228, 228, 230, 230, 230, 234, 241, 249, 252, 252, 256, 256, 256, 257, 257, 260, 272, 279, 280, 280, 288, 288, 293, 295, 296, 300, 300, 301, 324, 482, 489, 489, 489, 493, 498, 553, 555, 558, 558, 567, 567, 570, 570, 571, 575, 579, 579]}, "(ζ, ζ, 0)": {"ζ = 0": [0, 0, 0, 97, 97, 97, 104, 104, 104, 129, 129, 129, 135, 135, 146, 146, 146, 175, 175, 175, 180, 180, 190, 190, 190, 193, 193, 193, 199, 199, 199, 205, 218, 218, 218, 219, 219, 219, 228, 240, 241, 241, 243, 246, 246, 246, 249, 249, 249, 260, 260, 266, 266, 266, 274, 274, 274, 276, 276, 276, 285, 285, 285, 291, 303, 303, 303, 313, 313, 477, 477, 477, 488, 488, 501, 555, 555, 555, 568, 568, 568, 571, 571, 571, 581, 581, 581], "ζ = 1/2*": [64, 71, 77, 91, 93, 97, 101, 120, 129, 131, 131, 133, 148, 148, 152, 155, 158, 158, 160, 166, 180, 181, 185, 187, 189, 196, 197, 204, 208, 210, 211, 213, 213, 216, 216, 217, 223, 223, 226, 227, 228, 232, 233, 233, 240, 241, 243, 247, 249, 250, 258, 259, 261, 262, 269, 269, 271, 280, 282, 283, 284, 284, 286, 289, 300, 301, 304, 311, 314, 483, 485, 489, 489, 490, 498, 552, 555, 561, 561, 562, 566, 570, 572, 572, 577, 578, 579], "ζ = 1": [75, 87, 87, 88, 88, 105, 117, 117, 128, 132, 132, 146, 146, 151, 151, 153, 158, 158, 158, 166, 182, 182, 182, 195, 198, 198, 198, 198, 204, 207, 207, 212, 214, 219, 219, 224, 224, 225, 227, 227, 228, 228, 230, 230, 230, 234, 241, 249, 252, 252, 256, 256, 256, 257, 257, 260, 272, 279, 280, 280, 288, 288, 293, 295, 296, 300, 300, 301, 324, 482, 489, 489, 489, 493, 498, 553, 555, 558, 558, 567, 567, 570, 570, 571, 575, 579, 579]}, "(ζ, ζ, ζ)": {"ζ = 0": [0, 0, 0, 97, 97, 97, 104, 104, 104, 129, 129, 129, 135, 135, 146, 146, 146, 175, 175, 175, 180, 180, 190, 190, 190, 193, 193, 193, 199, 199, 199, 205, 218, 218, 218, 219, 219, 219, 228, 240, 241, 241, 243, 246, 246, 246, 249, 249, 249, 260, 260, 266, 266, 266, 274, 274, 274, 276, 276, 276, 285, 285, 285, 291, 303, 303, 303, 313, 313, 477, 477, 477, 488, 488, 501, 555, 555, 555, 568, 568, 568, 571, 571, 571, 581, 581, 581], "ζ = 1/4*": [42, 42, 83, 89, 94, 94, 101, 101, 121, 128, 128, 133, 142, 142, 150, 150, 151, 164, 164, 170, 183, 183, 184, 185, 185, 194, 194, 199, 202, 210, 210, 213, 214, 215, 215, 220, 220, 223, 229, 230, 235, 235, 236, 241, 241, 243, 246, 249, 249, 257, 257, 265, 265, 266, 272, 272, 272, 278, 280, 280, 284, 284, 284, 291, 301, 304, 304, 311, 311, 481, 481, 481, 489, 489, 500, 553, 557, 557, 563, 565, 565, 571, 572, 572, 579, 579, 580], "ζ = 1/2": [73, 73, 74, 84, 84, 92, 92, 121, 131, 131, 137, 147, 147, 151, 154, 154, 158, 158, 166, 172, 172, 178, 178, 183, 183, 204, 204, 205, 206, 206, 210, 210, 212, 215, 215, 220, 220, 224, 225, 225, 231, 231, 232, 233, 233, 235, 242, 251, 251, 252, 252, 266, 266, 267, 270, 270, 270, 280, 283, 283, 284, 284, 286, 286, 301, 306, 306, 308, 308, 487, 487, 487, 488, 488, 498, 551, 558, 561, 561, 562, 562, 570, 573, 573, 577, 577, 579]}}, "density_of_states": {"bin_width_cm-1": 40, "percent_of_modes": [0, 2, 6, 11, 10, 22, 15, 13, 0, 0, 0, 0, 7, 3, 10]}, "mean_frequency_cm-1": 277, "mean_frequency_by_element_cm-1": {"Co": 220, "Ge": 156, "B": 518}, "debye_temperature_of_the_mean_frequency_K": 532, "widest_gap_cm-1": 153, "branch_groups": [{"branches": 69, "range_cm-1": [0, 324], "kinetic_energy_percent": {"Co": 89}}, {"branches": 6, "range_cm-1": [477, 501], "kinetic_energy_percent": {"B": 91}}, {"branches": 12, "range_cm-1": [551, 581], "kinetic_energy_percent": {"B": 93}}], "zero_point_energy_meV_per_atom": 51.5, "vibrational_free_energy_meV_per_atom": {"50 K": 51, "100 K": 50, "200 K": 39, "298 K": 19, "600 K": -81, "1000 K": -271}, "vibrational_entropy_J_per_K_mol_atoms": {"50 K": 1.2, "100 K": 5.6, "200 K": 15.4, "298 K": 23.3, "600 K": 39.2, "1000 K": 51.5}, "isochoric_heat_capacity_J_per_K_mol_atoms": {"50 K": 3.1, "100 K": 10.2, "200 K": 18.0, "298 K": 21.1, "600 K": 23.8, "1000 K": 24.5}, "isochoric_specific_heat_at_298_K_J_per_g_K": 0.423, "mean_on_site_force_constant_N_per_m": {"Co": 188, "Ge": 129, "B": 176}, "rms_displacement_along_one_axis_at_298_K_Å": {"Co": 0.067, "Ge": 0.09, "B": 0.072}, "rms_displacement_along_one_axis_at_0_K_Å": {"Co": 0.039, "Ge": 0.043, "B": 0.057}}, "structure": {"cell": {"a": 10.384}, "sites": [["Co", "4a", 0, 0, 0], ["Co", "32f", 0.3802, 0.3802, 0.3802], ["Co", "48h", 0, 0.1698, 0.1698], ["Ge", "8c", 0.25, 0.25, 0.25], ["B", "24e", 0.2788, 0, 0]], "relaxed_in": "r²SCAN", "starting_structure": "a calculated one from the Materials Project"}, "ground_state": {"method": "r²SCAN", "program": "dft", "energy_above_hull_meV_per_atom": 27, "magnetic_order": "ferromagnetic"}, "notes_on_the_results": {"notes": ["The zone's boundary is listed only where a wave doubles the cell. The softest mode there has 70% of its kinetic energy on Co and 27% on Ge, and moves the atoms mostly across the wavevector. Ge moves furthest.", "The forces are those of its calculated ferromagnetic order at 0 K."]}, "run_times": {"this_property": ["r²SCAN single point, 7 runs (29 atoms, 8×8×8 k-mesh, spin-polarised): 39 s to 10 min each on 16 vCPUs (AMD EPYC), summing to 56 min.", "r²SCAN single point, 19 runs (58 atoms, 256 k-points, spin-polarised): 18 to 23 min each on 32 vCPUs (AMD EPYC), summing to 6.2 h.", "phonopy, phonon spectrum and thermal properties from given force constants (29 atoms): 3 s on 4 vCPUs (AMD EPYC).", "phonopy, phonon density of states from given force constants (29 atoms): 3 s on 4 vCPUs (AMD EPYC).", "phonopy, phonon dispersion from given force constants (29 atoms): 2 s on 4 vCPUs (AMD EPYC).", "Together these used 215 vCPU-hours."]}}